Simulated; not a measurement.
{"step": "Al(CH3)3* → Al(CH3)2* + CH3*", "covered_by": "CO*, 8 in the cell, or 8.5 a nm²", "face": "NiAl(110)", "about": "Part of a network of reactions for the thermal atomic layer deposition of NiAl on itself. The slab was cut from the crystal at rev-vdW-DF2's lattice (a = 2.881 Å), and is 6.2 Å thick, with its lowest 50% of atoms held and Al and Ni outermost. In rev-vdW-DF2 it had the lowest surface energy of 8 endings of 5 low-index faces that aren't polar, each in its smallest cell, at chemical potentials midway between those of the film's equilibria with its two neighbouring solids. In rev-vdW-DF2's tests of this slab with Cl, CO and an adatom, a finer k-mesh than the energies' moved an energy of adsorption by up to 0.02 eV (1.2%), a wider cell (where the site was the same) by 0.01 eV (1.1%), and more held layers by 0.04 eV (2.9%), where the percentages are of those energies' mean size.", "method": "Plane-wave PAW DFT in our DFT code. rev-vdW-DF2 made the structures and vibrations, from starts that learned potentials proposed, and r²SCAN+rVV10, optB88-vdW and RPBE are single points on those structures. optB88-vdW is close kin to rev-vdW-DF2, so their agreement shows little. RPBE has no dispersion, so it binds large fragments too weakly, to the slab and to each other. A star marks what is adsorbed. Energies are electronic, with no zero-point energy unless they say so. PET-MAD ran with D3 dispersion. The slab is Al32Ni32, with its lowest 32 atoms held, in a cell of 0.94 nm² by 25 Å, with a dipole correction. Its k-mesh is 2×2 shifted for structures and 3×3 for energies, which are extrapolated from a Gaussian smearing of 0.2 eV. Each energy had a search for lower electronic states. rev-vdW-DF2's also tested for a magnet, and the other methods have spin only where it found one. In a bond or a structure the slab's atoms are marked (s) and the layer's (l), and z is from the slab's highest atom under the layer alone. Atoms count as bonded within 1.22 times the sum of their covalent radii plus 0.1 Å, and hollows of different stacking aren't told apart. Wavenumbers are with the slab held still, so by the reduced mass the stretch of a bond to one of its atoms is too low, by up to about half where that atom is much the lighter. The layer is held still too, so the stretch of a heavy atom's bond to one of its light atoms can be several times too low. The layer's copies are spectators, and whatever the equation names is added to them. Every structure has that same count, which stay whole on the slab but are arranged anew, and its energy is taken against the layer alone, as its own search arranged it, which needn't be the lowest way. What is added can squeeze the spectators into the rest of a small cell, which can cost more than on a wide face at this coverage. Only a metal atom that is added, bare or in a complex, may bond to spectators, and not if one of its ligands is their like. Any other bond to one counts as another species, and so as another step. Whether such a layer would form, or last at a process's temperature, isn't tested here. Each reactant and product is at its lowest found, in a cell of its own with the whole layer. But Al(CH3)3* was sought by landing the free molecule, so a lower form may lie behind a barrier. A path may pass through such a form, and the values still count from the given one.", "the_layer_alone_in_rev-vdW-DF2": {"copies_by_their_bonds": {"C to 1 Ni": 8}}, "search": "The learned potential PET-MAD began 18 scans and 40 guesses with the bonds half made, tried tops in 80 further arrangements of the spectators, and refined the lowest. DFT tried 4 of its lowest paths, and a lower one may exist. Moves between sites, of the spectators too, are taken to be faster than the step.", "known_errors": ["Against 15 barriers of small molecules on Ru, Rh, Ir and NiAl, derived from measurements (three are those of functionals that match molecular beams, one of them RPBE), the mean absolute error was 0.41 eV (46% of the mean size) in rev-vdW-DF2, 0.50 (55%) in r²SCAN+rVV10, 0.35 (39%) in optB88-vdW and 0.16 (18%) in RPBE. On average rev-vdW-DF2 put the 7 from the gas 0.56 eV (77%) too low, the 5 splittings on the surface 0.29 eV (31%) too low and the 3 recombinations 0.28 eV (22%) too high. In rev-vdW-DF2, 29 differences between them of over 0.2 eV (0.87 on average) were 58% off, and 86% had the right sign. So rev-vdW-DF2 missed our pass mark (0.2 eV and 25%, with differences under 50% off and 85% right in sign). RPBE met it. Trends between faces are barely tested. No measured case had a halogen, a precursor or a large ligand, or was on Mo or a silicide.", "In all 26 whole reactions that were checked against tabulated enthalpies (of metal halides, carbonyls and RuO₄), all four methods put the way from the gaseous precursor to the film too far uphill, by a mean 1.6 to 1.9 eV a molecule (47% to 57% of the mean size). Their spread doesn't show this error, and how it's shared among the steps is unknown.", "That check is of clean faces. Among spectators only two values were checked, water's binding among O on Ru and CO's barrier to burning among O on Rh (with 0.44 of a layer, against the measured 0.5), and the mean absolute error was 0.18 eV (20% of the mean size) in rev-vdW-DF2, 0.33 (37%) in r²SCAN+rVV10, 0.18 (21%) in optB88-vdW and 0.27 (30%) in RPBE. These are too few for a pass.", "A lower arrangement may exist. A fragment that is no step's reactant has seldom had such a start.", "Of 161 random states and tops on covered faces, a search twice as long from another seed found one lower by over 0.1 eV for 29 (18%), by 1.12 eV at most, and only a higher one for 25. It found one for 1 of the 2 that had none.", "In 14 random cases with no spin in the narrower cells, VASP's r²SCAN+rVV10 gave the saddles' heights over their two ends within 0.008 eV of this program's on average (1.0% of their mean size), and 0.04 eV at worst."], "outcome": "On the lowest proposed path DFT found no saddle, and its start relaxed straight to the products. The top is no stationary point: DFT relaxed it with its reacting coordinates held where PET-MAD's path was highest, and with springs on any other bond within the adsorbate that was about to part.", "top_above_the_reactants_eV": {"covered": {"r²SCAN+rVV10": 0.3, "optB88-vdW": 0.25, "RPBE": 1.33}, "clean": {"rev-vdW-DF2": 0.13, "r²SCAN+rVV10": 0.06, "optB88-vdW": 0.21, "RPBE": 0.19}}, "top_above_the_free_molecule_eV": {"covered": {"r²SCAN+rVV10": -0.13, "optB88-vdW": -0.3, "RPBE": 1.52, "signs": "differ, but only by RPBE's"}, "clean": {"rev-vdW-DF2": -0.78, "r²SCAN+rVV10": -1.02, "optB88-vdW": -0.73, "RPBE": 0.24}}, "top_above_the_products_eV": {"covered": {"r²SCAN+rVV10": 0.41, "RPBE": 0.41}, "clean": {"rev-vdW-DF2": 0.24, "r²SCAN+rVV10": 0.33, "optB88-vdW": 0.2, "RPBE": 0.27}}, "reaction_energy_eV": {"covered": {"rev-vdW-DF2": -0.08, "r²SCAN+rVV10": -0.11, "optB88-vdW": -0.12, "RPBE": 0.93, "range": "1.05 eV, 339% of their mean size (0.04 eV without RPBE)", "signs": "differ, but only by RPBE's"}, "clean": {"rev-vdW-DF2": -0.11, "r²SCAN+rVV10": -0.26, "optB88-vdW": 0.0, "RPBE": -0.08}}, "rates": {"about": "By transition-state theory, at kT/h over the highest in free energy of the top and the two sides, with no tunnelling, diffusion or count of equivalent paths. Where two fragments meet, a constant is per site, and is to be multiplied by both coverages. The adsorbate's atoms vibrate harmonically on a rigid slab, with imaginary modes and those under 50 cm⁻¹ raised to that, which understates the entropy of what is loosely bound. They leave out the layer's own vibrations and the entropy of its arrangements.", "°C": [200, 300, 400], "forward": {"rev-vdW-DF2_zero_point_change_to_the_top_eV": 0.06, "rev-vdW-DF2_prefactor_over_the_top_at_300_°C_per_s": "2.2e+10", "log10_rate_constant_per_s": {"rev-vdW-DF2": [6.7, 7.3, 7.7], "r²SCAN+rVV10": [6.5, 7.1, 7.6], "optB88-vdW": [7.0, 7.6, 7.9], "RPBE": [-4.5, -1.9, -0.2], "range": [11.5, 9.5, 8.1], "range_without_RPBE": [0.5, 0.5, 0.3]}}, "backward": {"rev-vdW-DF2_zero_point_change_to_the_top_eV": 0.0, "rev-vdW-DF2_prefactor_over_the_top_at_300_°C_per_s": "2.0e+12", "log10_rate_constant_per_s": {"rev-vdW-DF2": [8.4, 9.1, 9.6], "r²SCAN+rVV10": [8.0, 8.7, 9.3], "optB88-vdW": [8.3, 9.0, 9.5], "RPBE": [8.0, 8.7, 9.3], "range": [0.4, 0.4, 0.3], "range_without_RPBE": [0.4, 0.4, 0.3]}}, "from_the_gas": {"about": "Of an ideal gas that is trapped at every collision, and then either leaves or takes this step, on 15 sites a nm². It assumes a free way to where the path begins, which may be a ready hole in the layer, so the real chance may be orders of magnitude lower.", "collisions_per_site_and_s_at_10_Pa": [9500.0, 8600.0, 8000.0], "log10_chance_per_collision_if_the_way_in_is_free": {"rev-vdW-DF2": [-6.3, -6.2, -6.2], "r²SCAN+rVV10": [-6.0, -6.0, -5.9], "optB88-vdW": [-4.2, -4.5, -4.7], "RPBE": [-23.5, -20.5, -18.3], "range": [19.3, 16.0, 13.6], "range_without_RPBE": [2.1, 1.7, 1.5]}}}, "in_rev-vdW-DF2": {"apart": {"Al(CH3)3*": "it lies clear of the slab; Al to a spectator's O", "Al(CH3)2*": "it lies clear of the slab; Al to a spectator's O (×2)", "CH3*": "C to 1 Al"}, "along_the_path": {"top": {"eV_against_the_top_on_the_structures_mesh": 0.0, "parting_Al1–C2_Å": 2.98, "bonded": "C to 1 Al; Al to a spectator's O"}, "after": {"eV_against_the_top_on_the_structures_mesh": 0.0, "parting_Al1–C2_Å": 2.96, "bonded": "C to 1 Al; Al to a spectator's O"}}, "at_the_top": {"bonds_to_the_slab_Å": {"C2–Al(s)": [2.04]}, "own_bonds_Å": {"Al1–C6": 1.95, "Al1–C10": 1.94}, "bader_charge_e": 0.19, "bader_charges_e": {"Al1": 2.3, "C2": -0.61, "C6": -0.72, "C10": -0.75}, "work_function_eV": {"the_layer_alone": 5.56, "with_it": 4.82}, "wavenumbers_cm-1": "55i 33 53 99 131 155 171 198 233 260 304 327 440 577 599 622 625 688 716 724 745 1101 1189 1194 1389 1393 1398 1401 1402 1408 2921 2932 2939 3004 3006 3007 3013 3037 3078", "to_the_nearest_spectators_Å": ["Al1–O(l) 1.81", "H5–C(l) 2.57", "H7–O(l) 2.78"], "structure_Å": "Al1 0.00 0.00 4.02; C2 -2.54 -0.11 2.46; H3 -3.16 -0.92 2.88; H4 -1.48 -0.41 2.60; H5 -2.74 0.81 3.00; C6 -0.51 1.86 4.25; H7 -0.68 2.39 3.30; H8 0.26 2.43 4.80; H9 -1.45 1.92 4.83; C10 0.23 -1.37 5.38; H11 1.31 -1.49 5.59; H12 -0.26 -1.10 6.32; H13 -0.15 -2.35 5.05; Al(s) -2.64 0.05 0.43; O(l) 0.81 -0.53 2.49; C(l) -3.89 2.69 1.66; O(l) -1.92 4.85 2.90"}}, "notes": ["Al(CH3)3* is bound differently on the clean face (Al to 2 Al and 2 Ni; C to 1 Al), so the two faces' values are of unlike states.", "Al(CH3)2* is bound differently on the clean face (Al to 2 Al and 2 Ni), so the two faces' values are of unlike states.", "The two faces' tops are bound in unlike ways, so their difference includes a change of path.", "In RPBE the reactant lies above the free molecule at this structure, so barriers and rates from that state mean little there."], "doubts": ["The barrier to getting through the layer from the gas has no estimate here, and may be what limits this step.", "Some of these results are doubtful; see the notes after them."], "notes_on_the_results": {"doubts": ["On PET-MAD 6 of 56 starts of Al(CH3)3* broke up, so it may split where it reaches the slab, as most of those starts put it in a ready hole in the layer. Its state is only the lowest that stayed whole."]}, "run_times": ["a search for a fragment's layers with the learned potential PET-MAD (104 atoms): 2,151 s on 16 vCPUs (AMD EPYC).", "anneals by molecular dynamics, and relaxations with a learned potential, and not DFT (80 atoms): 96 s on one shared H100.", "relaxations with a learned potential, and not DFT (80 atoms): 1 s on one shared H100.", "rev-vdW-DF2 relaxation of a slab in our DFT code, 5 runs (80 atoms): 92 to 118 s each on 16 vCPUs (AMD EPYC).", "rev-vdW-DF2 single point on a slab in our DFT code, with a search for lower electronic states, 4 runs (80 to 93 atoms): 23 to 725 s each on 16 vCPUs (AMD EPYC, Intel Xeon).", "a search for a fragment's poses with the learned potential PET-MAD (77 atoms): 284 s on 16 vCPUs (AMD EPYC).", "a search for a step's saddles with the learned potential PET-MAD, 2 runs (77 to 93 atoms): 509 to 1,822 s each on 16 vCPUs (AMD EPYC, Intel Xeon).", "a search for a fragment's poses among spectators with the learned potential PET-MAD (93 atoms): 964 s on 16 vCPUs (AMD EPYC).", "rev-vdW-DF2 search for a saddle and its ends in our DFT code, with the learned potential PET-MAD choosing the steps (93 atoms): 908 s on 16 vCPUs (AMD EPYC).", "r²SCAN+rVV10 single point on a slab in our DFT code, with a search for lower electronic states, 2 runs (80 to 93 atoms): 136 to 148 s each on 16 vCPUs (AMD EPYC).", "optB88-vdW single point on a slab in our DFT code, with a search for lower electronic states, 2 runs (80 to 93 atoms): 31 to 69 s each on 16 vCPUs (AMD EPYC).", "RPBE single point on a slab in our DFT code, with a search for lower electronic states, 2 runs (80 to 93 atoms): 34 to 49 s each on 16 vCPUs (AMD EPYC, Intel Xeon).", "rev-vdW-DF2 force constants of an adsorbate by finite differences in our DFT code, 3 runs (93 atoms): 361 to 1,394 s each on 16 vCPUs (AMD EPYC, Intel Xeon)."]}